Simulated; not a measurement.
{"formula": "Y2NiSb2", "space_group": "P6_3/mmc", "property": "optical response and colour of a metal", "method": {"name": "r²SCAN", "program": "dft", "known_error": "In our tests on 21 metals, its reflectance near 633 nm missed the measured one by 4 percentage points in the median, but by 19 to 28 in copper, TiN and AuAl₂, and in an earlier test by 38 in VN."}, "notes": ["The spectrum is that of independent particles, without local fields or spin–orbit coupling. The free electrons' damping isn't calculated, but taken as 0.1 eV. The transitions between bands are smeared by 0.1 eV, and their lifetimes, which would smooth peaks and dips, are left out.", "A reflectance is a flat surface's at normal incidence, and the colour is that of its mirror reflection in daylight. They and ε are means over polarisations. The film is free-standing and has that mean ε, and the sunlight is AM1.5G. The sphere is far smaller than the wavelength, and a value for a range is a mean over photon energy. The dip is the lowest clear local minimum from 390 to 750 nm, and its place is only rough.", "The lowest plasmon is taken as the first energy at which ε₁ rises through zero with an ε₂ under 2, or under 5 if that zero is sharp. The strongest peak of energy loss can lie far higher. Over 8 eV ε₁ often grazes zero, so the plasmon can be many eV wide, and another zero could have counted. Its energy hasn't been tested against measurement."], "structure": {"cell": {"a": 4.35, "c": 14.927}, "sites": [["Y", "4f", "1/3", "2/3", 0.6201], ["Ni", "2b", 0, 0, 0.25], ["Sb", "2a", 0, 0, 0], ["Sb", "2c", "1/3", "2/3", 0.25]], "relaxed_in": "r²SCAN", "starting_structure": "a calculated one from the Alexandria database"}, "values": {"unscreened_plasma_energy_of_free_electrons_eV": 1.79, "least_unscreened_plasma_energy_over_polarisations_eV": 1.44, "polarisation_of_plasmon_and_onset": "across c", "lowest_plasmon_eV": 15.41, "interband_onset_eV": null, "reflectance_percent": {"450 nm": 41, "550 nm": 41, "633 nm": 44, "650 nm": 43}, "permittivity_at_633_nm": {"ε1": 8.5, "ε2": 16}, "dip_in_reflectance": {"wavelength_nm": 740, "reflectance_percent": 37}, "interband_ε2": {"0.5 eV": 3.7, "0.75 eV": 15, "1 eV": 20, "1.25 eV": 29, "1.5 eV": 12, "2 eV": 16, "3 eV": 10, "5 eV": 9.6}, "colour_CIELAB": {"L*": 71, "a*": 3, "b*": 2, "C*": 4}, "sunlight_absorbed_by_an_opaque_piece_percent": 55, "daylight_through_a_10_nm_film_percent": 32, "width_of_hyperbolic_range_eV": 0.03, "absorption_of_a_small_sphere_in_water_um2_per_um3": {"400 to 700 nm": 14, "700 to 1350 nm": 5.6}, "mean_interband_ε2_from_800_to_2500_nm": 18}, "ground_state": {"method": "r²SCAN", "program": "dft", "energy_above_hull_meV_per_atom": 60, "magnetic_order": "none"}, "notes_on_the_results": {"notes": ["The free electrons' plasma energy is 1.79 eV (1.9 across c and 1.4 along c). The plasmon is given for light polarised across c, where the crystal conducts best. That polarisation's ε₁ first rises through zero at 0.42 eV, but with an ε₂ of 7.2 that is too damped to count as a plasmon. The lowest zero that is sharp, or has little loss, is the plasmon at 15.41 eV.", "Up to 8 eV, the mean ε₂ of the transitions between bands has local peaks of 29 at 1.2 eV and 16 at 2.0 eV. For light polarised across c, the ε₂ of the transitions between bands is already over 1 at 0.3 eV, the lowest energy that is looked at, so no onset is given. A clear window, in which it stays under 1 just above the plasmon, is looked for only where the plasmon lies under 5 eV.", "At 633 nm, by axis, ε is 11 + 19i across c and 4.4 + 9.5i along c. Depending on the polarisation, it reflects 48% across c and 36% along c, a contrast of 13 points by the unrounded values.", "Between 0.5 and 5 eV, a small sphere of it in water absorbs with its most prominent peak at 1.62 eV, where its cross-section for each volume is 12 μm² per μm³ and ε is −2.8 + 6.9i for the polarisation that absorbs most. By 5 eV that cross-section has risen further, to 45. The sphere's plasmon needs ε₁ near −3.5 and a small ε₂.", "From 1.22 eV to 1.67 eV, ε₁ is negative for one polarisation and positive for another, and that is the widest of several such stretches. But to count as hyperbolic it has to be larger in size than ε₂ in both, and no such range is 0.05 eV wide. Within that stretch it comes nearest at 1.55 eV, where ε is 8.4 + 11i across c and −6.8 + 9.0i along c."]}, "run_times": {"this_property": ["r²SCAN single point with independent-particle optics (10 atoms, 300 k-points, 170 bands, k·p interpolation between the k-points): 1.9 min on 4 vCPUs (AMD EPYC)."]}}